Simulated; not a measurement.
{"formula": "TlMgNpBr6", "space_group": "P-31c", "property": "Mössbauer parameters", "of": {"nucleus": "237Np"}, "method": {"name": "r²SCAN", "program": "dft", "known_error": "In our tests its isomer shifts missed 6 measured ones by 6 mm/s on average, of a range of 92."}, "notes": ["The parameters are for atoms at rest. They are calculated with harder PAW data than usual. Velocities are for the γ ray of 59.54 keV. They are calculated without the U, on the structure and in the magnetic order that r²SCAN+U gave. The coupling is eQVzz, for the ground level's tabulated quadrupole moment Q of +3886 mb (Stone, IAEA, INDC(NDS)-0833, 2021).", "The isomer shift is against NpAl₂, from the density at the nucleus by a straight line that is fitted to the measured shifts of 6 sites. So few sites, of which only one is in a metal, make the known error itself unsure. The one of Np(VI) was missed by 16 mm/s when it was left out of the fit. We haven't compared this nucleus's calculated couplings with measured ones.", "Spin–orbit coupling is left out, which can move the gradients at and beside Tl and Np. In our tests it moved some heavy elements' by next to nothing, and Bi's in Bi₂Se₃ by over half.", "The gradients are those of the magnetic state, whose order, uneven filling of the orbitals or slight distortion can give a site a gradient or an asymmetry that the structure's symmetry forbids.", "The remaining notes are on the crystal's structure and ground state.", "The ground state's moments on neptunium are the spins alone, without the orbital moments that spin–orbit coupling brings. The real moments on neptunium, and their order, may be quite different, or they may vanish.", "With spin–orbit coupling a gap in r²SCAN+U is usually too narrow, so it needn't be nearer the real one than the gap without.", "r²SCAN+U can choose the wrong magnetic order, or give one to a crystal that really has none."], "caution": "The crystal's structure or ground state is in some doubt; see the notes after the results.", "structure": {"cell": {"a": 7.287, "c": 14.186}, "sites": [["Tl", "2b", 0, 0, 0], ["Mg", "2c", "1/3", "2/3", 0.25], ["Np", "2d", "2/3", "1/3", 0.25], ["Br", "12i", 0.0227, 0.3803, 0.1382]], "relaxed_in": "r²SCAN+U (U = 1 eV on Np)", "starting_structure": "a calculated one from the Alexandria database"}, "values": {"sites": {"Np": {"isomer_shift_mm_per_s": 29, "quadrupole_coupling_mm_per_s": null}}}, "ground_state": {"method": "r²SCAN+U", "program": "dft", "energy_above_hull_meV_per_atom": 42, "magnetic_order": "ferromagnetic", "kind_of_order_is_decided_in_this_method": false}, "notes_on_the_results": {"notes": ["At Np the calculation gives a quadrupole coupling eQVzz of +19.03 mm/s, from Vzz = +9.73 at 52° to its shortest bond (to Br) and η = 0.80, with Vzz in 10²¹ V/m².", "No quadrupole coupling is given as a value, since the f shell may be partly filled, and this calculation can't be relied on for which of its orbitals are filled.", "No hyperfine field is given, since at Np it usually comes mostly from the 5f electrons' orbital moment, which needs spin–orbit coupling.", "The remaining notes are on the crystal's structure and ground state.", "The magnetic order is undecided, since the lowest states are too close to rank with confidence. The spins lie 7.2 Å or more apart and hardly couple, so they would be paramagnetic at all but the lowest temperatures.", "An order of the f orbitals strains the crystal by up to 0.8% and shifts atoms by up to 0.04 Å, which is averaged out in the structure that is given.", "The electrons with a U may settle in several states, and this is the lowest that a search found in this cell."]}, "run_times": {"this_property": ["r²SCAN single point (18 atoms, 16 k-points, spin-polarised): 84 s on 4 vCPUs (Intel Xeon).", "r²SCAN single point (18 atoms, 60 k-points, spin-polarised): 67 s on 16 vCPUs (Intel Xeon).", "r²SCAN single point with electric field gradients (18 atoms, 60 k-points, spin-polarised, 800 eV cutoff): 3.1 min on 16 vCPUs (Intel Xeon).", "Together these used 74 vCPU-minutes."]}}